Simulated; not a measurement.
{"formula": "KFeTeO6", "space_group": "P312", "property": "band gap", "method": {"name": "HSE06, without phonons or spin–orbit coupling, but for the values that name the coupling", "program": "dft", "known_error": "In our tests on 44 magnetic insulators of 3d metals, HSE06 missed the measured gap, mostly an edge of absorption, by 0.7 eV on average, and was usually too wide."}, "notes": ["The least direct gap is taken within one spin.", "HSE06's band edges were sought on its k-mesh, at points where the ground state's bands lie at or near their edges, and where its own levels pointed to a narrower gap. So a place that symmetry doesn't fix is usually taken from those bands, and is only rough.", "Excitations within a partly filled d shell can absorb light far below this gap.", "That is with the moments along c, and is only an estimate, since a magnet's band edges may be other states in the two methods.", "Coordinates of k are in the reciprocal axes of the conventional cell.", "The remaining notes are on the crystal's structure and ground state.", "r²SCAN+U can choose the wrong magnetic order, or give one to a crystal that really has none."], "caution": "The crystal's structure or ground state is in some doubt; see the notes after the results.", "structure": {"cell": {"a": 5.046, "c": 6.013}, "sites": [["K", "1a", 0, 0, 0], ["Fe", "1d", "1/3", "2/3", 0.5], ["Te", "1f", "2/3", "1/3", 0.5], ["O", "6l", 0.009, 0.3871, 0.3227]], "relaxed_in": "r²SCAN+U (U = 2.5 eV on Fe)", "starting_structure": "a calculated one from the Alexandria database"}, "values": {"band_gap_eV": 2.69, "gap_type": "indirect", "valence_top_at": "near k = (0.66, −0.33, 0.21)", "conduction_bottom_at": "near k = (0.33, 0.33, 0.21)", "least_direct_gap_eV": 2.77, "least_direct_gap_at": "near k = (0.66, −0.33, 0.21)", "band_gap_with_spin_orbit_eV": 2.69, "sizes_of_the_largest_moments_within_atomic_spheres_μB": {"Fe": 2.73}}, "ground_state": {"method": "r²SCAN+U", "program": "dft", "energy_above_hull_meV_per_atom": 80, "band_gap_eV": 1.69, "band_gap_with_spin_orbit_eV": 1.69, "magnetic_order": "ferromagnetic", "kind_of_order_is_decided_in_this_method": false}, "notes_on_the_results": {"notes": ["Both edges belong to the majority spin.", "Spin–orbit coupling doesn't change the gap in r²SCAN+U on this structure, and so is taken not to change HSE06's.", "The remaining notes are on the crystal's structure and ground state.", "The magnetic order is undecided, since the lowest states are too close to rank with confidence."]}, "run_times": {"this_property": ["HSE06 single point with band energies (9 atoms, 4×4×4 k-mesh, bands at 4 k-points, spin-polarised): 44 s on 16 vCPUs (Intel Xeon)."]}}